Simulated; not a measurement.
{"formula": "Ba4Ag3Ge20", "space_group": "Pm-3n", "property": "relaxed structure and ground state", "method": {"name": "r²SCANh", "program": "dft", "in_general": "The crystal is relaxed with density functional theory in a plane-wave PAW code, using r²SCANh, a hybrid of r²SCAN with a tenth of exact exchange, with spin. DFT starts from a learned potential's guess (PET-MAD or PET-OMat) where that lies near the starting structure, and from the starting structure too where the guess goes far. A few collinear magnetic orders are tried wherever a moment survives, and the relaxation keeps the starting symmetry unless such an order lowers it. All this is at 0 K, for perfectly ordered crystals, without zero-point energy, spin–orbit coupling, a Hubbard U or long-range dispersion forces. Here r²SCAN relaxes each crystal first and searches its magnetic orders. r²SCANh then relaxes it again on a coarser k-mesh, and its energy is corrected to the usual mesh by the change that r²SCAN shows between the two. That leaves an error of about 2 meV per atom in an insulator, and up to 20 in a metal. Where both functionals give a crystal no moments and a gap of over 0.15 eV, and r²SCAN shows that the coarser mesh displaces its structure, that is corrected in the same way."}, "notes": ["r²SCANh began from r²SCAN's result, and ran on a coarser k-mesh. Its energy is corrected to the usual mesh by the change that r²SCAN shows between the two, which in a metal leaves it uncertain by 5 to 20 meV per atom."], "values": {"volume_Å3_per_atom": 23.72, "density_g_per_cm3": 6.03, "formation_energy_eV_per_atom": -0.294, "band_gap_eV": 0.0, "magnetic_order": "none"}, "structure": {"cell": {"a": 10.861}, "sites": [["Ba", "2a", 0, 0, 0], ["Ba", "6c", 0.25, 0, 0.5], ["Ag", "6d", 0.25, 0.5, 0], ["Ge", "16i", 0.1834, 0.1834, 0.1834], ["Ge", "24k", 0, 0.1153, 0.3061]], "relaxed_in": "r²SCANh", "starting_structure": "a calculated one from the Materials Project", "before_relaxation": {"space_group": "Pm-3n", "cell": {"a": 11.02}, "sites": [["Ba", "2a", 0, 0, 0], ["Ba", "6c", 0.25, 0, 0.5], ["Ag", "6d", 0.25, 0.5, 0], ["Ge", "16i", 0.1829, 0.1829, 0.1829], ["Ge", "24k", 0, 0.1152, 0.3073]]}}, "notes_on_the_results": {"notes": ["Relaxed Ba₄Ag₃Ge₂₀: space group Pm-3n, 54 atoms in the primitive cell, 23.72 Å³ per atom, 6.03 g/cm³", "Neighbours: Ba1 has 20 Ge (8 at 3.45 and 12 at 3.55 Å). Ba2 has 20 Ge (8 at 3.66, 8 at 4.04 and 4 at 4.22 Å) and 4 Ag at 3.84 Å. Ag has 4 Ge at 2.56 Å and 4 Ba at 3.84 Å. Ge1 has 4 Ge at 2.51 Å, 4 Ba (1 at 3.45 and 3 at 4.04 Å) and 3 Ag at 4.04 Å [9 more Ge at 3.98 to 4.08 Å]. Ge2 has 3 Ge at 2.51 Å, 1 Ag at 2.56 Å and 4 Ba (1 at 3.55, 2 at 3.66 and 1 at 4.22 Å) [11 more Ge at 4.03 to 4.21 Å].", "Formation energy: −0.294 eV per atom, from bcc Ba (space group Im-3m), fcc Ag (space group Fm-3m) and Ge (space group Fd-3m).", "Magnetism: no moments.", "r²SCAN had relaxed the crystal to 23.85 Å³ per atom.", "Band gap (r²SCANh): none, so it is a metal."]}, "run_times": {"this_calculation": ["The learned potential PET-MAD, first guess at the structure, which DFT may not use (54 atoms): 9 s on 4 vCPUs (AMD EPYC).", "r²SCAN single point, 3 runs (54 atoms): from 24 s (5×5×5 k-mesh) to 27 s (3×3×3 k-mesh, spin-polarised) on 16 vCPUs, summing to 76 s.", "r²SCAN single point (54 atoms, 4 k-points): 21 s on 4 vCPUs (Intel Xeon).", "r²SCAN relaxation (54 atoms, 32 k-points, 4 steps): 29 s on 16 vCPUs (AMD EPYC).", "r²SCANh relaxation (54 atoms, 4 k-points, 3 steps): 12 min on 32 vCPUs (Intel Xeon).", "Together these used 7.0 vCPU-hours."]}}